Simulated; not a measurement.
{"formula": "TaNbFe", "space_group": "Ima2", "property": "magnetocrystalline anisotropy and orbital moments", "method": {"name": "r²SCAN with spin–orbit coupling, in the projected form, by second variation, summed by tetrahedra, without the spins' canting", "program": "dft", "known_error": "On 20 ferromagnetic metals in our tests, given their measured structures and orders, it had the measured easy direction for 16 and the anisotropy constant within a factor of two for 10, but another order can reverse its sign. r²SCAN has no unique form for spins that can tilt. On 60 random magnets with small cells, in the DFT code but with smearing, older PAW data and coarser k-meshes, the spin–orbit part in its multicollinear form, which we trust less, differed from the projected form's by a median of 21%, and had the other sign for 6."}, "notes": ["With so heavy an element, second variation can be a third off a self-consistent result.", "The anisotropy is for 0 K, and includes the dipolar energy. We haven't tested the orbital moments against measurements.", "The remaining notes are on the crystal's structure and ground state.", "r²SCAN puts the magnetic metals Cr, Fe and Co too low in energy beside many of their compounds, so one that has been made can seem unstable, most of all where that element is among its competing phases.", "r²SCAN can give a metal moments that are too large, or that the real one lacks, and can choose the wrong order."], "values": {"anisotropy_constant_MJ_per_m3": 0.11, "anisotropy_energy_meV_per_magnetic_atom": 0.032, "hard_axis": "a", "direction_is_clear_of_the_k_point_error": false, "orbital_moments_μB": {"spins along c": {"Fe": 0.044}, "spins along b": {"Fe": 0.044}}}, "structure": {"cell": {"a": 4.959, "b": 6.185, "c": 6.185}, "sites": [["Ta", "4b", 0.25, 0.1594, 0], ["Nb", "4b", 0.25, 0.6608, 0.1798], ["Fe", "4a", 0, 0, 0.3401]], "relaxed_in": "r²SCAN", "starting_structure": "a calculated one from the Alexandria database"}, "ground_state": {"method": "r²SCAN", "program": "dft", "energy_above_hull_meV_per_atom": 88, "magnetic_order": "antiferromagnetic"}, "notes_on_the_results": {"notes": ["In the calculated order, spins are parallel out to 2.48 Å, and opposed in all of the Fe–Fe pairs at 4.37 Å and in none at 4.96 Å. The real crystal's pattern can be another.", "Spin–orbit coupling is added to the collinear state by second variation. In r²SCAN the spin moments within atomic spheres are Fe ±1.85 μB.", "The easiest direction comes out as c. Spins along b cost 0.032 meV per magnetic atom more, and along a, the hardest, 2.490. The barrier between the first two is K = 0.11 MJ/m³, to within about 0.07 from the k-points and how they are summed. K is too near its error, so which direction is easier isn't settled.", "In meV per magnetic atom, the energy along b less that along c is made of −0.0120 from spin–orbit coupling in second variation with smearing, +0.0441 from removing the smearing and +0.0001 from the dipolar fields between the atoms (without a sample's shape). Half the change in each element's spin–orbit energy is Ta −0.0011, Nb −0.0058, Fe −0.0070. That splits what two elements cause together equally between them, and would add up to the first part if second order were exact. The shares leave out what removing the smearing adds, so they are at best a rough guide to which element causes the anisotropy.", "Orbital moments are means over a site's atoms, projected on orthogonalised (Löwdin) atomic orbitals, in second variation, and positive where parallel to the atom's spin.", "The dipolar part is summed over the spin density of the run without spin–orbit coupling. It leaves out each atom's field on itself, taking an atom to be all the points that lie nearest to it.", "In its projected form, r²SCAN sees the spin density only along the direction that is being tested, so a tilt of the spins away from that direction has no exchange field. Symmetry lets the spins cant when they lie along some of these directions. The projected form leaves out the energy of that canting, which can exceed the whole anisotropy, and reverse its sign.", "The finest k-mesh has 6,750 points. The directions' energies are summed on it by tetrahedra, which have no smearing but converge more slowly with the k-mesh. The density, the spin and orbital moments and the elements' shares have a Gaussian smearing of 0.1 eV. The PAW data and the cutoff, of 561 eV, are the defaults of the DFT code."]}, "run_times": {"this_property": ["r²SCAN single point (12 atoms, 250 k-points, spin-polarised): 33 s on 8 vCPUs (Intel Xeon).", "NumPy and SciPy, dipolar sum over the spin density: 4 s on 8 vCPUs (Intel Xeon).", "r²SCAN single point with force-theorem magnetic anisotropy, continued from the converged state, 2 runs (12 atoms, 250 k-points, spin-polarised): 9.3 min (2,000-point k-mesh for the non-self-consistent bands) and 24 min (6,750-point k-mesh for the non-self-consistent bands) on 8 vCPUs (Intel Xeon).", "Together these used 4.5 vCPU-hours."]}}